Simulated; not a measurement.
{"formula": "CaNi3As2", "space_group": "C2/m", "property": "relaxed structure and formation energy", "method": {"name": "r²SCAN", "program": "dft", "known_error": "On compounds other than oxides and halides in our tests, it missed measured formation enthalpies by 0.06 eV per atom and volumes by 1.6% on average. Its competing phases and elements may have used any of our builds. Put on one zero, their energies agreed within 0.13 meV per atom in nine of ten, but about one magnetic run in fifty ended in another state."}, "notes": ["A learned potential took the relaxation's first steps, and DFT finished it. No distortion of lower symmetry was looked for, except any that an order of spins or orbitals brings, so the crystal may be unstable against one.", "The hull is built from a list of measured and predicted phases of these elements, in the same method. Most of those were relaxed by a learned potential and then loosely by DFT, which in a few left the potential's cell as it was.", "In our tests the cohesive energies of 22 transition metals missed by 0.4 eV per atom on average, and a compound carries its elements' errors in proportion.", "The states at the Fermi level are averaged over about 0.1 eV.", "A label such as Ni1 counts that element's sites, in the structure's order.", "The formation energy is relative to fcc Ca, ferromagnetic fcc Ni and black As (not its usual form)."], "structure": {"cell": {"a": 14.739, "b": 3.812, "c": 7.196, "beta": 114.06}, "sites": [["Ca", "4i", 0.15, 0, 0.064], ["Ni", "4i", 0.0463, 0, 0.3862], ["Ni", "4i", 0.3144, 0, 0.5556], ["Ni", "4i", 0.4102, 0, 0.3422], ["As", "4i", 0.1913, 0, 0.6818], ["As", "4i", 0.4774, 0, 0.803]], "relaxed_in": "r²SCAN", "before_relaxation": {"source": "a calculated one from the Alexandria database", "space_group": "C2/m", "cell": {"a": 14.902, "b": 3.857, "c": 7.244, "beta": 114.43}, "sites": [["Ca", "4i", 0.1502, 0, 0.0647], ["Ni", "4i", 0.0456, 0, 0.3847], ["Ni", "4i", 0.314, 0, 0.5545], ["Ni", "4i", 0.4097, 0, 0.3394], ["As", "4i", 0.1913, 0, 0.6825], ["As", "4i", 0.4775, 0, 0.8049]]}}, "values": {"formation_energy_eV_per_atom": -0.594, "energy_above_hull_meV_per_atom": 41, "cohesive_energy_eV_per_atom": 4.22, "band_gap_eV": 0.0, "states_at_fermi_level_per_eV_per_atom": 0.63, "unenhanced_sommerfeld_coefficient_mJ_per_K2_per_mol_of_atoms": 1.49, "density_g_per_cm3": 6.58, "volume_Å3_per_atom": 15.38, "magnetic_order": "none", "dimensions_of_bonding": 3, "is_polar": false, "nearest_neighbours_Å": {"Ni–As": 2.28, "Ca–As": 2.99}, "neighbours": {"Ca": "7 As at 2.99 to 3.12 Å", "Ni1": "3 As (2 at 2.28 and 1 at 2.32 Å) and 7 Ni at 2.52 to 2.71 Å", "Ni2": "4 As (2 at 2.34 and 2 at 2.54 Å) and 5 Ni (1 at 2.47, 2 at 2.58 and 2 at 2.71 Å) [NiAs₄ tetrahedron, angles 97 to 116°]", "Ni3": "3 As (1 at 2.29 and 2 at 2.39 Å) and 6 Ni at 2.47 to 2.70 Å [1 more As at 3.05 Å]", "As1": "6 Ni at 2.32 to 2.54 Å and 3 Ca (2 at 2.99 and 1 at 3.05 Å)", "As2": "4 Ni (2 at 2.28, 1 at 2.29 and 1 at 2.34 Å), 1 As at 2.63 Å and 4 Ca (2 at 3.09 and 2 at 3.12 Å)"}, "shortest_distances_of_other_pairs_Å": {"Ca–Ni": 3.2, "Ca–Ca": 3.81}, "lowest_mixture_of_other_formulas": [{"formula": "CaNi5As3", "space_group": "Cmcm", "share_of_atoms": 0.429, "formation_energy_eV_per_atom": -0.536, "structure_is_by_analogy": true}, {"formula": "Ca2Ni7As4", "space_group": "Pmn2_1", "share_of_atoms": 0.309, "formation_energy_eV_per_atom": -0.59, "structure_is_by_analogy": true}, {"formula": "Ca3Ni4As4", "space_group": "Immm", "share_of_atoms": 0.262, "formation_energy_eV_per_atom": -0.83, "structure_is_from": "OQMD"}], "energy_above_that_mixture_meV_per_atom": 36}, "notes_on_the_results": {"notes": ["Through its 7 As, Ca shares faces with 3 Ca, edges with 4 Ca and 8 Ni, and corners with 18 Ni. Through its 3 As, Ni1 shares edges with 2 Ca and 2 Ni, and corners with 7 Ca and 7 Ni (Ni–As–Ni 68 to 113°). Through its 4 As, Ni2 shares edges with 3 Ca and 5 Ni, and corners with 7 Ca and 8 Ni (Ni–As–Ni 97 to 135°). Through its 3 As, Ni3 shares edges with 3 Ca and 1 Ni, and corners with 4 Ca and 11 Ni (Ni–As–Ni 68 to 135°).", "The crystal lies 41 meV per atom above another structure of this formula, one from Alexandria in space group C2/m too but with its atoms arranged differently. That structure has a formation energy of −0.635 eV per atom and 14.8 Å³ per atom, and is listed with 18 atoms in its primitive cell. On its own mesh of k-points, that structure's gap is zero in r²SCAN (a full calculation may find another magnetic order, and a gap that differs by about 1 eV).", "No lower state came from starting with parallel or opposed spins."]}, "run_times": {"relaxation_and_ground_state": ["The learned potential PET-OMat, first guess at the structure, which DFT may not use (12 atoms): 15 s on 4 vCPUs (AMD EPYC).", "r²SCAN single point, 2 runs (12 atoms): 20 s (200 k-points, light settings) and 30 s (48 k-points, spin-polarised) on 4 vCPUs (Intel Xeon).", "r²SCAN single point, 9 runs (12 atoms): from 11 s to 28 s (both of those: 200 k-points, spin-polarised, light settings) on 16 vCPUs, summing to 2.5 min.", "r²SCAN relaxation (12 atoms, 240 k-points, 5 steps): 16 s on 16 vCPUs (Intel Xeon).", "r²SCAN single point with band energies (12 atoms, 240 k-points, bands at 386 k-points): 20 s on 16 vCPUs (AMD EPYC).", "Together these used 54 vCPU-minutes."]}}